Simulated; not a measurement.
{"formula": "Lu2V2O7", "space_group": "P1", "property": "infrared spectrum", "method": {"name": "r²SCAN+U (U = 1 eV on V), from the harmonic vibrations at Γ and the Born charges, with those charges from Berry phases, and with the electronic permittivity in HSE06", "program": "dft", "known_error": "In our tests of r²SCAN on 200 measured infrared and Raman lines of 41 crystals, half of the frequencies were within 1.6% and nine in ten within 7%, soft ones worst, but no intensity was compared with a measurement; none of those tests was on a magnet."}, "notes": ["In our tests HSE06's electronic permittivity was 5% below the measured one in MnO, and 7 to 25% below PBEsol+U's in four oxides.", "By symmetry, the optical modes are 63A, seen in both Raman and infrared spectra.", "Only a few kinds of bond are examined in naming a mode's motion, so it may also stretch others.", "The lines are at their harmonic, transverse frequencies. Stability away from Γ wasn't calculated. Intensities are areas, averaged over directions and for a mole of the formula as it's written. A relative one has the largest as 100. Only the main shares of the kinetic energy are given.", "The remaining notes are on the crystal's structure and ground state.", "The crystal's structure is within 0.1 Å of space group P-1.", "In our tests on oxides, the gap in r²SCAN with a U missed measured ones by 0.5 eV on average, and was about as often too wide as too narrow.", "r²SCAN+U can choose the wrong magnetic order, or give one to a crystal that really has none.", "With a U, an order of the d orbitals can distort a crystal far more than it really does."], "caution": "Some of these results are doubtful; see the notes after them.", "structure": {"cell": {"a": 5.667, "b": 7.197, "c": 8.057, "alpha": 84.3, "beta": 81.08, "gamma": 70.83}, "sites": [["Lu", "1a", 0, 0, 0], ["Lu", "1a", 0.0175, 0.4924, 0.5005], ["Lu", "1a", 0.6219, 0.8105, 0.8109], ["Lu", "1a", 0.64, 0.3031, 0.3127], ["V", "1a", 0.0523, 0.4843, 0.0976], ["V", "1a", 0.0926, 0.9655, 0.5633], ["V", "1a", 0.5417, 0.3391, 0.7522], ["V", "1a", 0.5778, 0.8231, 0.2194], ["O", "1a", 0.2412, 0.9524, 0.7467], ["O", "1a", 0.2643, 0.4499, 0.2603], ["O", "1a", 0.3076, 0.4206, 0.9065], ["O", "1a", 0.3347, 0.8804, 0.4043], ["O", "1a", 0.3751, 0.8512, 0.0591], ["O", "1a", 0.3978, 0.3476, 0.5732], ["O", "1a", 0.7085, 0.0951, 0.8165], ["O", "1a", 0.709, 0.5104, 0.7255], ["O", "1a", 0.7201, 0.0097, 0.2338], ["O", "1a", 0.7596, 0.5721, 0.3053], ["O", "1a", 0.8716, 0.737, 0.0092], ["O", "1a", 0.9143, 0.2884, 0.0838], ["O", "1a", 0.9286, 0.7866, 0.5938], ["O", "1a", 0.9301, 0.2119, 0.4943]], "relaxed_in": "r²SCAN+U (U = 1 eV on V)", "starting_structure": "a calculated one from the Alexandria database"}, "values": {"infrared_active_lines": 63, "strongest_line_cm-1": 607, "its_intensity_km_per_mol": 2021, "total_intensity_km_per_mol": 16446, "highest_polar_longitudinal_frequency_cm-1": 886, "lines": [{"frequency_cm-1": 76, "symmetry": "A", "relative_intensity": 0, "raman_active": true, "kinetic_energy": "Lu 71%, O 22%"}, {"frequency_cm-1": 82, "symmetry": "A", "relative_intensity": 0, "raman_active": true, "kinetic_energy": "Lu 81%"}, {"frequency_cm-1": 91, "symmetry": "A", "relative_intensity": 7, "raman_active": true, "kinetic_energy": "Lu 66%, V 20%"}, {"frequency_cm-1": 99, "symmetry": "A", "relative_intensity": 0, "raman_active": true, "kinetic_energy": "Lu 89%"}, {"frequency_cm-1": 104, "symmetry": "A", "relative_intensity": 3, "raman_active": true, "kinetic_energy": "Lu 50%, O 35%, V 15%"}, {"frequency_cm-1": 114, "symmetry": "A", "relative_intensity": 3, "raman_active": true, "kinetic_energy": "Lu 87%"}, {"frequency_cm-1": 123, "symmetry": "A", "relative_intensity": 3, "raman_active": true, "kinetic_energy": "O 58%, V 23%, Lu 19%", "motion": "turns V₂O₇ groups"}, {"frequency_cm-1": 126, "symmetry": "A", "relative_intensity": 22, "raman_active": true, "kinetic_energy": "Lu 43%, O 35%, V 22%"}, {"frequency_cm-1": 130, "symmetry": "A", "relative_intensity": 0, "raman_active": true, "kinetic_energy": "Lu 52%, O 29%, V 19%"}, {"frequency_cm-1": 135, "symmetry": "A", "relative_intensity": 1, "raman_active": true, "kinetic_energy": "Lu 67%, O 21%"}, {"frequency_cm-1": 142, "symmetry": "A", "relative_intensity": 11, "raman_active": true, "kinetic_energy": "Lu 59%, V 24%, O 18%"}, {"frequency_cm-1": 150, "symmetry": "A", "relative_intensity": 6, "raman_active": true, "kinetic_energy": "O 53%, Lu 25%, V 22%"}, {"frequency_cm-1": 154, "symmetry": "A", "relative_intensity": 4, "raman_active": true, "kinetic_energy": "Lu 71%, O 20%"}, {"frequency_cm-1": 161, "symmetry": "A", "relative_intensity": 2, "raman_active": true, "kinetic_energy": "O 72%, V 15%"}, {"frequency_cm-1": 166, "symmetry": "A", "relative_intensity": 5, "raman_active": true, "kinetic_energy": "O 64%, Lu 26%"}, {"frequency_cm-1": 177, "symmetry": "A", "relative_intensity": 5, "raman_active": true, "kinetic_energy": "O 62%, Lu 24%"}, {"frequency_cm-1": 181, "symmetry": "A", "relative_intensity": 1, "raman_active": true, "kinetic_energy": "O 45%, Lu 28%, V 27%"}, {"frequency_cm-1": 203, "symmetry": "A", "relative_intensity": 0, "raman_active": true, "kinetic_energy": "O 95%", "motion": "bends V₂O₇ groups"}, {"frequency_cm-1": 209, "symmetry": "A", "relative_intensity": 1, "raman_active": true, "kinetic_energy": "O 84%", "motion": "bends V₂O₇ groups"}, {"frequency_cm-1": 217, "symmetry": "A", "relative_intensity": 49, "raman_active": true, "kinetic_energy": "O 69%, Lu 21%"}, {"frequency_cm-1": 243, "symmetry": "A", "relative_intensity": 3, "raman_active": true, "kinetic_energy": "O 68%, V 22%"}, {"frequency_cm-1": 249, "symmetry": "A", "relative_intensity": 0, "raman_active": true, "kinetic_energy": "O 73%, V 18%"}, {"frequency_cm-1": 253, "symmetry": "A", "relative_intensity": 1, "raman_active": true, "kinetic_energy": "O 74%, V 18%", "motion": "bends V₂O₇ groups"}, {"frequency_cm-1": 261, "symmetry": "A", "relative_intensity": 0, "raman_active": true, "kinetic_energy": "O 81%"}, {"frequency_cm-1": 273, "symmetry": "A", "relative_intensity": 22, "raman_active": true, "kinetic_energy": "O 50%, V 36%"}, {"frequency_cm-1": 283, "symmetry": "A", "relative_intensity": 12, "raman_active": true, "kinetic_energy": "O 66%, V 26%", "motion": "bends V₂O₇ groups"}, {"frequency_cm-1": 287, "symmetry": "A", "relative_intensity": 3, "raman_active": true, "kinetic_energy": "O 65%, V 30%"}, {"frequency_cm-1": 297, "symmetry": "A", "relative_intensity": 6, "raman_active": true, "kinetic_energy": "O 57%, V 33%", "motion": "stretches Lu–O"}, {"frequency_cm-1": 312, "symmetry": "A", "relative_intensity": 42, "raman_active": true, "kinetic_energy": "O 56%, V 42%", "motion": "bends V₂O₇ groups"}, {"frequency_cm-1": 322, "symmetry": "A", "relative_intensity": 7, "raman_active": true, "kinetic_energy": "O 75%, V 23%", "motion": "bends V₂O₇ groups"}, {"frequency_cm-1": 322, "symmetry": "A", "relative_intensity": 3, "raman_active": true, "kinetic_energy": "O 60%, V 34%"}, {"frequency_cm-1": 335, "symmetry": "A", "relative_intensity": 16, "raman_active": true, "kinetic_energy": "O 70%, V 28%", "motion": "bends V₂O₇ groups"}, {"frequency_cm-1": 339, "symmetry": "A", "relative_intensity": 4, "raman_active": true, "kinetic_energy": "O 67%, V 29%", "motion": "bends V₂O₇ groups"}, {"frequency_cm-1": 345, "symmetry": "A", "relative_intensity": 1, "raman_active": true, "kinetic_energy": "O 53%, V 45%"}, {"frequency_cm-1": 359, "symmetry": "A", "relative_intensity": 13, "raman_active": true, "kinetic_energy": "O 73%, V 24%", "motion": "bends V₂O₇ groups"}, {"frequency_cm-1": 366, "symmetry": "A", "relative_intensity": 36, "raman_active": true, "kinetic_energy": "O 78%, V 18%", "motion": "bends V₂O₇ groups"}, {"frequency_cm-1": 371, "symmetry": "A", "relative_intensity": 1, "raman_active": true, "kinetic_energy": "O 86%", "motion": "bends V₂O₇ groups"}, {"frequency_cm-1": 380, "symmetry": "A", "relative_intensity": 34, "raman_active": true, "kinetic_energy": "O 89%", "motion": "bends V₂O₇ groups"}, {"frequency_cm-1": 380, "symmetry": "A", "relative_intensity": 18, "raman_active": true, "kinetic_energy": "O 87%", "motion": "bends V₂O₇ groups"}, {"frequency_cm-1": 383, "symmetry": "A", "relative_intensity": 18, "raman_active": true, "kinetic_energy": "O 65%, V 32%", "motion": "bends V₂O₇ groups"}, {"frequency_cm-1": 395, "symmetry": "A", "relative_intensity": 9, "raman_active": true, "kinetic_energy": "O 85%", "motion": "bends V₂O₇ groups"}, {"frequency_cm-1": 401, "symmetry": "A", "relative_intensity": 15, "raman_active": true, "kinetic_energy": "O 85%", "motion": "bends V₂O₇ groups"}, {"frequency_cm-1": 417, "symmetry": "A", "relative_intensity": 2, "raman_active": true, "kinetic_energy": "O 93%", "motion": "bends V₂O₇ groups"}, {"frequency_cm-1": 435, "symmetry": "A", "relative_intensity": 9, "raman_active": true, "kinetic_energy": "O 92%", "motion": "bends V₂O₇ groups"}, {"frequency_cm-1": 448, "symmetry": "A", "relative_intensity": 0, "raman_active": true, "kinetic_energy": "O 93%", "motion": "bends V₂O₇ groups"}, {"frequency_cm-1": 452, "symmetry": "A", "relative_intensity": 1, "raman_active": true, "kinetic_energy": "O 89%", "motion": "bends V₂O₇ groups"}, {"frequency_cm-1": 464, "symmetry": "A", "relative_intensity": 0, "raman_active": true, "kinetic_energy": "O 89%", "motion": "bends V₂O₇ groups"}, {"frequency_cm-1": 475, "symmetry": "A", "relative_intensity": 0, "raman_active": true, "kinetic_energy": "O 78%, V 21%", "motion": "bends V₂O₇ groups"}, {"frequency_cm-1": 495, "symmetry": "A", "relative_intensity": 43, "raman_active": true, "kinetic_energy": "O 89%", "motion": "bends V₂O₇ groups"}, {"frequency_cm-1": 520, "symmetry": "A", "relative_intensity": 42, "raman_active": true, "kinetic_energy": "O 85%", "motion": "bends V₂O₇ groups"}, {"frequency_cm-1": 555, "symmetry": "A", "relative_intensity": 39, "raman_active": true, "kinetic_energy": "O 89%", "motion": "stretches V–O"}, {"frequency_cm-1": 607, "symmetry": "A", "relative_intensity": 100, "raman_active": true, "kinetic_energy": "O 71%, V 29%", "motion": "stretches V–O antisymmetrically"}, {"frequency_cm-1": 633, "symmetry": "A", "relative_intensity": 28, "raman_active": true, "kinetic_energy": "O 81%, V 19%", "motion": "stretches V–O antisymmetrically"}, {"frequency_cm-1": 645, "symmetry": "A", "relative_intensity": 86, "raman_active": true, "kinetic_energy": "O 83%, V 17%", "motion": "stretches V–O antisymmetrically"}, {"frequency_cm-1": 667, "symmetry": "A", "relative_intensity": 14, "raman_active": true, "kinetic_energy": "O 72%, V 28%", "motion": "stretches V–O antisymmetrically"}, {"frequency_cm-1": 686, "symmetry": "A", "relative_intensity": 5, "raman_active": true, "kinetic_energy": "O 80%, V 20%", "motion": "stretches V–O antisymmetrically"}, {"frequency_cm-1": 711, "symmetry": "A", "relative_intensity": 7, "raman_active": true, "kinetic_energy": "O 75%, V 24%", "motion": "stretches V–O antisymmetrically"}, {"frequency_cm-1": 737, "symmetry": "A", "relative_intensity": 11, "raman_active": true, "kinetic_energy": "O 74%, V 26%", "motion": "stretches V–O antisymmetrically"}, {"frequency_cm-1": 755, "symmetry": "A", "relative_intensity": 0, "raman_active": true, "kinetic_energy": "O 84%, V 15%", "motion": "stretches V–O antisymmetrically"}, {"frequency_cm-1": 776, "symmetry": "A", "relative_intensity": 18, "raman_active": true, "kinetic_energy": "O 93%", "motion": "stretches V–O"}, {"frequency_cm-1": 798, "symmetry": "A", "relative_intensity": 4, "raman_active": true, "kinetic_energy": "O 91%", "motion": "stretches V–O"}, {"frequency_cm-1": 806, "symmetry": "A", "relative_intensity": 4, "raman_active": true, "kinetic_energy": "O 82%, V 18%", "motion": "stretches V–O"}, {"frequency_cm-1": 850, "symmetry": "A", "relative_intensity": 4, "raman_active": true, "kinetic_energy": "O 73%, V 27%", "motion": "stretches V–O antisymmetrically"}]}, "ground_state": {"method": "r²SCAN+U", "program": "dft", "energy_above_hull_meV_per_atom": 58, "magnetic_order": "ferromagnetic", "kind_of_order_is_decided_in_this_method": false}, "notes_on_the_results": {"notes": ["For one entry of the Born tensor of the site O4, r²SCAN+U gives 2.63 e and HSE06 gives −2.27 e. So large a difference is rare in our runs, and either calculation's Born charges may be far off, as may any figure that rests on them.", "The second strongest line, at 645 cm⁻¹, is 86% as strong as the strongest, so a small error could make them change places.", "The Born charges, as means over directions and each element's atoms, are 4.28 for Lu, 3.35 for V and −2.18 for O. A line's dipole needn't follow from the mean Born charges, since their principal values run from 3.72 to 5.45 for Lu, from 0.87 to 4.68 for V and from −6.21 to 4.45 for O.", "The remaining notes are on the crystal's structure and ground state.", "The crystal's relaxation began in space group C2/m with 11 atoms in the primitive cell, and didn't keep that symmetry.", "Another structure of this formula, one from the Materials Project in space group Fd-3m, lies 23 meV per atom below the crystal.", "The magnetic order is undecided, since the lowest states are too close to rank with confidence.", "The gap depends on the order: in r²SCAN+U and on the same k-points, another state, with opposed spins and no net moment, has a gap that is 0.13 eV wider."]}, "run_times": {"this_property": ["r²SCAN+U finite-difference Γ-point phonons with their ground state (22 atoms, 140 k-points, spin-polarised): 92 min on 16 vCPUs (AMD EPYC).", "r²SCAN+U single point with Berry-phase polarisation, 133 runs (22 atoms, 210 k-points, spin-polarised): 84 s to 3.6 min each on 16 vCPUs, summing to 4.5 h.", "HSE06 single point (22 atoms, 30 k-points, spin-polarised): 27 min on 16 vCPUs (AMD EPYC).", "HSE06 DFPT permittivity and Born charges with their ground state (22 atoms, 30 k-points, spin-polarised): 1.8 h on 32 vCPUs (AMD EPYC).", "Together these used 163 vCPU-hours."]}}